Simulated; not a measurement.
{"formula": "Li2CeN2", "space_group": "P-3m1", "property": "elastic stiffness", "method": {"name": "r²SCAN, from the stresses under strains of about 1% with the atoms relaxed, at 0 K", "program": "dft", "known_error": "In our tests of r²SCAN on semiconductors and insulators without moments, the bulk modulus was typically 6% from the measured one (167 crystals), and the shear modulus 4%, mostly too high (57)."}, "notes": ["The constants are the independent ones, in Voigt's notation, with x along a and y in the plane of a and b.", "The first three moduli are a polycrystal's, as Hill's means of Reuss's and Voigt's bounds, and they give the sound speeds and the Debye temperature. The hydrostatic bulk modulus is a single crystal's, in the limit of zero pressure. The minimum conductivity is Cahill's estimate of what vibrations alone would carry in the same solid fully disordered, at high temperature, and isn't the crystal's.", "An elastically stable crystal can still have unstable vibrations.", "The remaining notes are on the crystal's structure and ground state.", "The gap in r²SCAN is typically 20 to 30% too narrow, by our tests."], "values": {"bulk_modulus_GPa": 118, "shear_modulus_GPa": 68.0, "young_modulus_GPa": 171, "poisson_ratio": 0.26, "elastically_stable": true, "elastic_constants_GPa": {"C11": 240, "C12": 78.7, "C13": 64.1, "C33": 182, "C44": 64.6, "C14": -26.1}, "density_g_per_cm3": 5.02, "hydrostatic_bulk_modulus_GPa": 117, "bulk_modulus_bounds_GPa": [117, 120], "shear_modulus_bounds_GPa": [63.7, 72.3], "universal_anisotropy_index": 0.7, "bulk_over_shear_modulus": 1.74, "young_moduli_along_x_y_z_GPa": [185, 185, 156], "linear_compressibilities_along_x_y_z_per_TPa": [2.37, 2.37, 3.83], "longitudinal_sound_speed_km_per_s": 6.45, "transverse_sound_speed_km_per_s": 3.68, "mean_sound_speed_km_per_s": 4.09, "debye_temperature_K": 531, "minimum_lattice_thermal_conductivity_W_per_m_K": 1.5}, "structure": {"cell": {"a": 3.575, "c": 5.44}, "sites": [["Li", "2d", "1/3", "2/3", 0.396], ["Ce", "1a", 0, 0, 0], ["N", "2d", "1/3", "2/3", 0.7726]], "relaxed_in": "r²SCAN", "starting_structure": "a calculated one from the Materials Project"}, "ground_state": {"method": "r²SCAN", "program": "dft", "energy_above_hull_meV_per_atom": 0, "magnetic_order": "none"}, "run_times": {"this_property": ["r²SCAN relaxation in a fixed cell for the elastic constants, 4 runs (5 atoms, 384 k-points): from 30 s (5 steps) to 38 s (6 steps) on 4 vCPUs (AMD EPYC), summing to 2.1 min."]}}